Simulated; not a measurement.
{"formula": "Ba2YAg5Se6", "space_group": "C2/m", "property": "refractive index and optical absorption", "method": {"name": "r²SCAN+rVV10 by independent particles, moved to HSE06's gap, without excitons, local fields, phonons or spin–orbit coupling", "program": "dft", "known_error": "In our tests on 54 crystals with direct gaps over 1.2 eV, it missed the refractive index measured below the gap by 3% on average, while Abbe numbers were about a quarter too high, and absorption near the edge was often only half the measured."}, "notes": ["The onsets share the error of HSE06's gap. In our tests on 80 compounds of Cu or Ag, HSE06 missed the measured gap by 0.35 eV on average, and was usually too narrow.", "The remaining notes are on the crystal's structure and ground state.", "r²SCAN+rVV10 puts Cu's and Ag's filled d levels too high, so such a compound's gap is typically 0.6 to 1.1 eV too narrow, and can close."], "caution": "Some of these results are doubtful; see the notes after them.", "values": {"refractive_index_at_long_wavelengths": 2.66, "electronic_permittivity": 7.07, "refractive_index_at_589_nm": 2.97, "refractive_index_at_589_nm_by_polarisation": {"at 25° from a": 2.94, "along b": 2.96, "at 29° from c": 3.01}, "birefringence_at_long_wavelengths": 0.1, "birefringence_at_589_nm": 0.072, "abbe_number": null, "onset_of_direct_absorption_at_1_per_μm_eV": 2.24, "onset_above_band_gap_eV": 0.31, "onset_of_direct_absorption_at_10_per_μm_eV": 2.87, "direct_absorption_at_589_nm_per_μm": 0.34, "efficiency_of_an_ideal_solar_cell_0.5_μm_thick_by_direct_absorption_percent": 15.7}, "structure": {"cell": {"a": 14.262, "b": 4.336, "c": 11.468, "beta": 93.48}, "sites": [["Ag", "2a", 0, 0, 0], ["Ag", "4i", 0.0243, 0, 0.2505], ["Ag", "4i", 0.3665, 0, 0.0388], ["Ba", "4i", 0.2523, 0, 0.7079], ["Y", "2d", 0, 0.5, 0.5], ["Se", "4i", 0.1296, 0, 0.4537], ["Se", "4i", 0.1632, 0, 0.0966], ["Se", "4i", 0.4166, 0, 0.2646]], "relaxed_in": "r²SCAN+rVV10", "starting_structure": "a guess, made by putting other elements into another crystal's structure, and relaxing or resizing it with learned potentials"}, "ground_state": {"method": "r²SCAN+rVV10", "program": "dft", "energy_above_hull_meV_per_atom": 0, "magnetic_order": "none"}, "notes_on_the_results": {"notes": ["Every transition is moved up by 0.51 eV, which makes the least direct gap 2.06 eV, as in HSE06. The band gap in HSE06 is 1.92 eV, and without phonons nothing is absorbed between the two.", "The transition across r²SCAN+rVV10's least direct gap, at Γ, is allowed: its Kane energy 2|p|²/m is 1.05 eV, as a mean over polarisations.", "Some polarisation reaches 1 per μm at 2.10 eV, and at 2.41 eV all of them do, a spread of 0.31 eV. The first polarisation lies along b and the last at 22° from a, 90° apart.", "Up to 9 eV, the mean ε₂, smoothed, has a peak of 11 at 4.6 eV.", "Light of 589 nm lies above the direct gap, so the index there is the real part of a complex one, which we haven't tested and which can change fast with the wavelength. The mean index rises by 0.2881 from 656 to 486 nm, for an Abbe number of 6.8, which doesn't count, since the crystal absorbs at or near those wavelengths.", "Sunlight (AM1.5G) offers 16.4 mA/cm² above the band gap of 1.92 eV, of which a film 500 nm thick on a mirror, with no reflection at its front, absorbs 10.6 by direct transitions. With only the radiative loss of a perfect absorber with that gap, a film's efficiency would be 15.7%."]}, "run_times": {"this_property": ["HSE06 single point with band energies (14 atoms, 48 k-points, bands at 1 k-point): 67 s on 16 vCPUs (AMD EPYC).", "r²SCAN+rVV10 single point with independent-particle optics, 2 runs (14 atoms, 60 k-points): 47 s (1 k-point for the optics, 40 empty bands) and 19 min (80 empty bands) on 4 vCPUs (AMD EPYC).", "Together these used 98 vCPU-minutes."]}}